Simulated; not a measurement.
{"conductor": "RuAl (CsCl type)", "boundary": "Σ29 (520)[001] symmetric tilt boundary", "disorientation_deg": 43.6, "series": ["The resistance of grain boundaries in RuAl (CsCl type): symmetric tilt about [001]", "The resistance of the Σ29 (520)[001] symmetric tilt boundary in cubic conductors"], "method": "Landauer transmission at zero bias between two semi-infinite perfect crystals, from plane-wave PAW DFT in our DFT code, in r²SCAN, PBEsol and LDA, all on one structure. The junction's potential comes from a slab of 402 atoms, with about 15 Å or more of each crystal, k-points that span 57 Å or more, Fermi–Dirac occupations at 300 K and no search for lower electronic states. Each crystal's potential comes from a bulk run of its own. The plane waves fade out smoothly around 450 eV in r²SCAN, 360 eV in PBEsol and 450 eV in LDA. The conductance per area, G, is averaged over the electrons' energies at 300 K, with the atoms at rest, and is summed over 140 inequivalent k-points in r²SCAN, which the program refined. With G₁ and G₂ the perfect crystals' ballistic conductances, the specific resistance is 1/G − (1/G₁ + 1/G₂)/2, a formula that takes the arriving electrons' directions to be randomised. G is both spins' sum, as if they mixed freely in the crystals. 1 fΩ m² is 10⁻¹⁵ Ω m². In r²SCAN, PBEsol and LDA we left out the program's second self-consistent run, at 300 K and on refined k-points.", "structure_found_by": "The clean boundary is flat, ordered and at 0 K. 3,392 trials on interatomic potentials, ranked by the learned potential PET-MAD, proposed its forms, at the crystal's own composition. r²SCAN relaxed the best in a periodic bicrystal, whose boundaries are about 14 Å apart, and this is the lowest that ended soundly, or the simplest that ties with it. It was then set between two perfect crystals at r²SCAN's lattice, which were held at the offset of that bicrystal's grains, and r²SCAN relaxed the 26 Å between them again, in a slab with about 7 Å or more of each.", "tests": "On 15 ordered grain boundaries in 11 conductors, 25 Å of each crystal in the slab changed the resistance by at most 0.5%. Relaxing a region about 10 Å thicker around each of those boundaries changed its resistance by at most 2%. As a second code, SIESTA with TBtrans repeated 200 of our smaller ordered boundaries in PBEsol, on the same structures and by the same formula. Of those, 95 had a guest, and 183 were drawn at random. It gave no result on 2 more. Our DFT code's whole resistance differed from SIESTA's by a median 1.3%, and by at most 20%.", "lab_check": "We found no usable measurement of the resistance of a boundary or fault in such a compound. On elemental metals' clean boundaries this method missed its lab check, as in earlier studies, since real polycrystals resisted up to several times as much.", "doubts": ["Some of these results are doubtful; see the notes after them."], "results": {"r²SCAN": {"specific_resistance_fOhm_m2": 2.38, "conductance_per_fOhm_m2": 0.3185, "perfect_crystal's_ballistic_conductance_per_fOhm_m2": 1.32, "percent_of_channels_reflected": 75.9, "specific_resistance_by_spin_fOhm_m2": {"up": 4.77, "down": 4.76}, "program's_estimate_of_the_k_sum's_error_in_the_conductance_percent": 0.9}, "PBEsol": {"specific_resistance_fOhm_m2": 2.14, "conductance_per_fOhm_m2": 0.3458, "perfect_crystal's_ballistic_conductance_per_fOhm_m2": 1.32, "percent_of_channels_reflected": 73.9, "specific_resistance_by_spin_fOhm_m2": {"up": 4.27, "down": 4.27}, "program's_estimate_of_the_k_sum's_error_in_the_conductance_percent": 0.8}, "LDA": {"specific_resistance_fOhm_m2": 2.11, "conductance_per_fOhm_m2": 0.3486, "perfect_crystal's_ballistic_conductance_per_fOhm_m2": 1.32, "percent_of_channels_reflected": 73.7, "specific_resistance_by_spin_fOhm_m2": {"up": 4.23, "down": 4.23}, "program's_estimate_of_the_k_sum's_error_in_the_conductance_percent": 0.8}}, "range_across_methods_as_percent_of_their_mean": 12.1, "resistivity_that_one_such_boundary_across_a_line_every_10_nm_would_add_uOhm_cm": {"r²SCAN": 23.8, "PBEsol": 21.4, "LDA": 21.1}, "copper_calculated_likewise": {"boundary": "Σ5 (210)[001] symmetric tilt boundary", "specific_resistance_fOhm_m2": {"r²SCAN": 0.142, "PBEsol": 0.14, "LAK": 0.146}, "this_boundary's_over_that": {"r²SCAN": 17, "PBEsol": 15}}, "the_boundary": {"about": "In r²SCAN, for the clean boundary in the periodic bicrystal. A bond joins unlike atoms within 3.23 Å. An atom is disturbed if its neighbours lie, as a root mean square, over a tenth of the shortest bond from their places in either grain.", "lattice_constants_A": [2.983, 2.983, 2.983], "energy_J_m2": 1.417, "excess_volume_A3_per_A2": 0.29, "repeat's_area_A2": 95.8, "the_boundary's_plane_is": "no mirror or glide plane", "disturbed_atoms_per_nm2": 44.9, "net_bonds_missing_per_nm2": 20.9, "shortest_distances_A": {"bicrystal": {"Al–Al": 2.6, "Al–Ru": 2.35, "Ru–Ru": 2.57}, "bulk": {"Al–Al": 2.98, "Al–Ru": 2.58, "Ru–Ru": 2.98}}}, "its_electrons": {"method": "r²SCAN", "percent_reflected_at_0.15_eV_below_the_Fermi_level_at_it_and_0.15_eV_above": [75, 76, 75], "least_and_most_moment_muB": {"Ru": [-0.01, 0.71], "Al": [0.0, 0.0]}}, "structure": {"repeat_in_the_plane_A": [[5.9661, 0.0, 0.0], [2.983, 16.0641, 0.0]], "lower_crystal": {"fills_the_heights_below_A": 0.938, "vectors_A": [[2.983, 0.0, 0.0], [0.0, 16.0641, 0.0], [0.0, 6.6472, 0.5539]], "atoms_A": [["Ru", 1.492, 9.678, 4.954], ["Al", 2.983, 8.847, 6.893]]}, "atoms_between_A": [["Ru", 4.475, 11.334, 1.07], ["Ru", 7.457, 11.334, 1.07], ["Al", 2.983, 6.629, 1.35], ["Al", 5.966, 6.629, 1.349], ["Ru", 1.492, 1.923, 1.623], ["Ru", 4.474, 1.923, 1.623], ["Al", 2.983, 13.276, 1.899], ["Al", 5.966, 13.276, 1.899], ["Ru", 7.458, 8.565, 2.184], ["Ru", 4.474, 8.565, 2.184], ["Al", 5.966, 3.86, 2.464], ["Al", 2.983, 3.86, 2.465], ["Ru", 7.457, 15.212, 2.743], ["Ru", 4.475, 15.212, 2.743], ["Al", 5.966, 10.509, 3.012], ["Al", 2.983, 10.511, 3.012], ["Ru", 4.475, 5.8, 3.292], ["Ru", 1.491, 5.8, 3.292], ["Al", 2.983, 1.096, 3.552], ["Al", 5.966, 1.096, 3.55], ["Ru", 4.475, 12.455, 3.841], ["Ru", 7.457, 12.455, 3.841], ["Al", 2.983, 7.743, 4.128], ["Al", 5.966, 7.745, 4.128], ["Ru", 1.491, 3.024, 4.406], ["Ru", 4.475, 3.024, 4.406], ["Al", 2.983, 14.383, 4.692], ["Al", 5.966, 14.385, 4.693], ["Ru", 7.459, 9.689, 4.953], ["Ru", 4.473, 9.689, 4.953], ["Al", 5.966, 4.965, 5.232], ["Al", 2.983, 4.966, 5.231], ["Ru", 4.476, 0.278, 5.488], ["Ru", 1.49, 0.278, 5.488], ["Al", 5.966, 11.635, 5.781], ["Al", 2.983, 11.636, 5.781], ["Ru", 4.475, 6.905, 6.063], ["Ru", 1.491, 6.905, 6.063], ["Al", 2.983, 2.189, 6.37], ["Al", 5.966, 2.19, 6.373], ["Ru", 4.474, 13.566, 6.639], ["Ru", 7.458, 13.566, 6.639], ["Al", 2.983, 8.863, 6.883], ["Al", 5.966, 8.864, 6.883], ["Ru", 4.473, 4.131, 7.168], ["Ru", 1.493, 4.131, 7.168], ["Al", 5.966, 15.525, 7.401], ["Al", 2.983, 15.523, 7.41], ["Ru", 4.474, 10.821, 7.719], ["Ru", 7.458, 10.821, 7.719], ["Al", 5.966, 6.055, 8.009], ["Al", 2.983, 6.056, 8.009], ["Ru", 1.492, 1.349, 8.323], ["Ru", 4.474, 1.349, 8.323], ["Al", 5.966, 12.722, 8.599], ["Al", 2.983, 12.72, 8.601], ["Ru", 1.492, 8.02, 8.799], ["Ru", 4.474, 8.02, 8.799], ["Al", 5.966, 3.276, 9.112], ["Al", 2.983, 3.276, 9.115], ["Ru", 7.451, 14.714, 9.344], ["Ru", 4.481, 14.714, 9.344], ["Al", 5.966, 10.0, 9.595], ["Al", 2.983, 10.004, 9.598], ["Ru", 4.475, 5.18, 9.956], ["Ru", 1.491, 5.18, 9.956], ["Al", 5.966, 0.5, 10.337], ["Al", 2.983, 0.504, 10.337], ["Ru", 4.482, 11.908, 10.633], ["Ru", 7.45, 11.908, 10.633], ["Al", 5.966, 7.092, 10.657], ["Al", 2.983, 7.095, 10.659], ["Al", 2.983, 13.93, 11.095], ["Ru", 1.49, 2.418, 11.079], ["Ru", 4.477, 2.418, 11.079], ["Al", 5.966, 13.94, 11.143], ["Ru", 7.454, 8.995, 11.503], ["Ru", 4.478, 8.995, 11.503], ["Al", 2.983, 4.338, 11.896], ["Al", 5.966, 4.339, 11.897], ["Al", 2.983, 10.791, 12.344], ["Al", 5.966, 10.806, 12.351], ["Ru", 7.473, 15.58, 12.537], ["Ru", 4.459, 15.58, 12.537], ["Ru", 4.473, 6.388, 12.66], ["Ru", 1.493, 6.388, 12.66], ["Al", 2.983, 1.713, 12.922], ["Al", 5.966, 1.722, 12.935], ["Ru", 5.966, 13.19, 13.438], ["Ru", 5.966, 8.311, 13.484], ["Ru", 2.983, 8.314, 13.494], ["Al", 2.983, 13.268, 13.587], ["Ru", 1.493, 3.584, 13.968], ["Ru", 4.473, 3.584, 13.968], ["Ru", 7.463, 11.214, 14.341], ["Ru", 4.469, 11.214, 14.341], ["Al", 5.966, 5.635, 14.49], ["Al", 2.983, 5.641, 14.492], ["Al", 5.966, 15.803, 14.648], ["Al", 2.983, 15.823, 14.695], ["Ru", 4.491, 13.985, 15.415], ["Ru", 7.441, 13.985, 15.415], ["Al", 5.966, 9.456, 15.545], ["Al", 2.983, 9.435, 15.566], ["Al", 5.966, 2.734, 15.795], ["Al", 2.983, 2.739, 15.797], ["Ru", 4.478, 7.306, 15.873], ["Ru", 1.488, 7.306, 15.873], ["Al", 5.966, 12.111, 16.344], ["Al", 2.983, 12.118, 16.345], ["Ru", 4.471, 0.81, 16.447], ["Ru", 1.495, 0.81, 16.447], ["Al", 5.966, 5.588, 17.112], ["Al", 2.983, 5.591, 17.112], ["Ru", 7.457, 10.239, 17.297], ["Ru", 4.475, 10.239, 17.297], ["Al", 5.966, 14.943, 17.381], ["Al", 2.983, 14.954, 17.401], ["Ru", 1.491, 3.613, 17.618], ["Ru", 4.475, 3.613, 17.618], ["Al", 5.966, 8.252, 18.0], ["Al", 2.983, 8.251, 18.005], ["Ru", 4.475, 13.021, 18.237], ["Ru", 7.457, 13.021, 18.237], ["Al", 5.966, 1.658, 18.446], ["Al", 2.983, 1.661, 18.447], ["Ru", 4.475, 6.4, 18.899], ["Ru", 1.491, 6.4, 18.899], ["Al", 5.966, 11.129, 19.186], ["Al", 2.983, 11.131, 19.183], ["Ru", 7.454, 15.808, 19.306], ["Ru", 4.478, 15.808, 19.306], ["Al", 2.983, 4.422, 19.636], ["Al", 5.966, 4.423, 19.637], ["Ru", 7.458, 9.157, 19.953], ["Ru", 4.474, 9.157, 19.953], ["Al", 5.966, 13.879, 20.164], ["Al", 2.983, 13.881, 20.164], ["Ru", 1.491, 2.5, 20.417], ["Ru", 4.475, 2.5, 20.417], ["Al", 5.966, 7.236, 20.817], ["Al", 2.983, 7.237, 20.817], ["Ru", 7.459, 11.961, 21.073], ["Ru", 4.473, 11.961, 21.073], ["Al", 5.966, 0.573, 21.255], ["Al", 2.983, 0.576, 21.259], ["Ru", 1.492, 5.273, 21.588], ["Ru", 4.474, 5.273, 21.588], ["Al", 2.983, 9.999, 21.879], ["Al", 5.966, 10.0, 21.876], ["Ru", 4.475, 14.711, 22.111], ["Ru", 7.457, 14.711, 22.111], ["Al", 2.983, 3.327, 22.377], ["Al", 5.966, 3.328, 22.376], ["Ru", 4.475, 8.062, 22.733], ["Ru", 1.491, 8.062, 22.733], ["Al", 5.966, 12.782, 22.994], ["Al", 2.983, 12.782, 22.994], ["Ru", 4.476, 1.402, 23.219], ["Ru", 1.49, 1.402, 23.219], ["Al", 5.966, 6.101, 23.526], ["Al", 2.983, 6.102, 23.526], ["Ru", 7.457, 10.828, 23.816], ["Ru", 4.476, 10.828, 23.816], ["Al", 2.983, 15.532, 24.063], ["Al", 5.966, 15.533, 24.063], ["Ru", 1.492, 4.159, 24.344], ["Ru", 4.475, 4.159, 24.344], ["Al", 2.983, 8.889, 24.66], ["Al", 5.966, 8.889, 24.661], ["Ru", 4.474, 13.6, 24.915], ["Ru", 7.458, 13.6, 24.915], ["Al", 2.983, 2.224, 25.176], ["Al", 5.966, 2.225, 25.178], ["Ru", 4.474, 6.933, 25.466], ["Ru", 1.492, 6.933, 25.466], ["Al", 5.966, 11.652, 25.751], ["Al", 2.983, 11.652, 25.75], ["Ru", 4.475, 0.292, 26.011], ["Ru", 1.491, 0.292, 26.011], ["Al", 5.966, 4.995, 26.29], ["Al", 2.983, 4.995, 26.29], ["Ru", 7.458, 9.707, 26.588], ["Ru", 4.475, 9.707, 26.588], ["Al", 2.983, 14.421, 26.857], ["Al", 5.966, 14.421, 26.856]], "upper_crystal": {"fills_the_heights_above_A": 26.988, "vectors_A": [[-2.983, 0.0, 0.0], [0.0, -16.0641, 0.0], [0.0, -6.6472, 0.5539]], "atoms_A": [["Ru", 7.458, 6.386, 18.817], ["Al", 5.966, 7.217, 20.756]]}}, "notes_on_the_results": {"doubts": ["Few or none of the search's random starts led straight to this form, so a lower one may well exist.", "In PBEsol and LDA: the program warned of lost moment."]}, "run_times": ["r²SCAN relaxation between two leads, in our DFT code (286 atoms): 77 s on one H100.", "r²SCAN transmission in our DFT code (402 atoms): 1,977 s on one H100.", "PBEsol transmission in our DFT code (402 atoms): 1,185 s on one H100.", "LDA transmission in our DFT code (402 atoms): 1,374 s on one H100."]}